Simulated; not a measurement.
{"formula": "Li2CeBiS4", "space_group": "P2/m", "property": "effective masses", "method": {"name": "r²SCAN without spin–orbit coupling or phonons, as the bare bands' conductivity masses, averaged over each edge's carriers at 300 K", "program": "The DFT code and BoltzTraP2 26.3.1", "known_error": "We have no test on magnets or on bands as narrow as its holes', whose masses depend strongly on the functional, and whose real carriers often hop as small polarons."}, "notes": ["A carrier's mass is the harmonic mean over directions.", "The distance to the next band is the least at one k-point, among the states within 0.1 eV of the edge.", "A density-of-states mass is that of one band with both spins which would hold as many carriers.", "Spin–orbit coupling on its heavy atoms can change the masses markedly.", "The moments are held in their order, which a real crystal may have lost at 300 K. Another order, even of nearly the same energy, can halve or double a heavy mass.", "Values are capped at 50 mₑ. A heavier mass is only rough, and the interpolation's noise can make it far too light.", "Coordinates of k are in the reciprocal axes of the conventional cell.", "The remaining notes are on the crystal's structure and ground state.", "r²SCAN leaves the 4f electron of trivalent Ce at the Fermi level, which can make an insulator a metal. A partly filled 4f shell has several states in r²SCAN, and a calculation can end in one that is up to 0.1 eV per atom above the lowest.", "The ground state leaves out spin–orbit coupling, which may narrow or close its gap.", "Beside the open 4f shell of trivalent Ce, Eu or Yb, the gap in r²SCAN usually opens at the 4f levels, and was 4 to 8 times too narrow in our tests on five oxides.", "r²SCAN can choose the wrong magnetic order, or give one to a crystal that really has none."], "caution": "Some of these results are doubtful; see the notes after them.", "values": {"electron_mass_mₑ": 0.61, "electron_masses_by_direction_mₑ": {"along b": 0.28, "at 2° from c": 0.86, "at 2° from the normal to the bc plane": 11}, "electron_density_of_states_mass_mₑ": 1.4, "effective_density_of_conduction_states_at_300_K_per_cm3": 4.2e+19, "conduction_bottom_at": "Γ", "distance_to_the_next_conduction_band_of_its_spin_eV": 0.24, "distance_to_the_conduction_bottom_of_the_other_spin_eV": 0.01, "hole_mass_mₑ": 41, "hole_masses_by_direction_mₑ": {"along b": 16, "at 10° from a": "over 50", "at 10° from the normal to the ab plane": "over 50"}, "hole_density_of_states_mass_mₑ": 15, "effective_density_of_valence_states_at_300_K_per_cm3": 1.4e+21, "valence_top_at": "zone-boundary point k = (0, 0.5, 0.5)", "distance_to_the_next_valence_band_of_its_spin_eV": 1.41, "distance_to_the_valence_top_of_the_other_spin_eV": 1.42}, "structure": {"cell": {"a": 6.68, "b": 4.036, "c": 6.985, "beta": 110.4}, "sites": [["Li", "1a", 0, 0, 0], ["Li", "1f", 0, 0.5, 0.5], ["Ce", "1e", 0.5, 0.5, 0], ["Bi", "1g", 0.5, 0, 0.5], ["S", "2m", 0.2422, 0, 0.7446], ["S", "2n", 0.2401, 0.5, 0.2491]], "relaxed_in": "r²SCAN", "starting_structure": "a calculated one from the Alexandria database"}, "ground_state": {"method": "r²SCAN", "program": "dft", "energy_above_hull_meV_per_atom": 19, "magnetic_order": "ferromagnetic", "kind_of_order_is_decided_in_this_method": false}, "notes_on_the_results": {"notes": ["Holes, whose edge lies at the zone-boundary point k = (0, 0.5, 0.5): 15.6 mₑ along b, 150 at 10° from a and 470 at 10° from the normal to the ab plane, with a harmonic mean of 41.2. Their density-of-states mass, that of one band with both spins which would hold as many carriers as all their valleys do, is 14.7 mₑ. At the edge's own wavevector, the next band of its spin lies 2.30 eV lower. Among the states within 0.1 eV of the edge, that vertical distance falls to about 1.41 eV. The other spin's edge lies about 1.42 eV lower.", "HSE06 puts the valence top at zone-boundary point k = (0, 0.5, 0), so the holes' masses may differ from these.", "The gap of these bands, 0.70 eV, is well under HSE06's, 2.07, so a light band's mass is probably too light.", "The conduction band may be cerium's 4f, which r²SCAN misplaces.", "The remaining notes are on the crystal's structure and ground state.", "The magnetic order is undecided, since the lowest states are too close to rank with confidence.", "The magnetic order is in doubt, since the runs that ranked the orders may have filled the orbitals differently."]}, "run_times": {"this_property": ["r²SCAN single point with band energies, 5 runs (8 atoms, 224 k-points, spin-polarised): from 37 s (bands at 93 k-points) to 66 s (bands at 320 k-points) on 16 vCPUs (Intel Xeon), summing to 4.2 min.", "BoltzTraP2, band interpolation and Boltzmann transport (8 atoms, 6 bands, 601 irreducible k-points): 11 s on 4 vCPUs (Intel Xeon).", "Together these used 68 vCPU-minutes."]}}